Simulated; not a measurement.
{"fragment": "Ir(acac)3", "formula": "IrC15H21O6", "abbreviations": {"acac": "acetylacetonate, C5H7O2"}, "face": "IrAl(110)", "about": "Part of a network of reactions for the thermal atomic layer deposition of IrAl on itself. The slab was cut from the crystal at rev-vdW-DF2's lattice (a = 3.006 Å), and is 6.5 Å thick, with its lowest 50% of atoms held and Al and Ir outermost. In rev-vdW-DF2 it had the lowest surface energy, by only 1 to 3%, of 8 endings of 5 low-index faces that aren't polar, each in its smallest cell, at chemical potentials midway between those of the film's equilibria with its two neighbouring solids. In rev-vdW-DF2's tests of this slab with Cl, CO and an adatom, a finer k-mesh than the energies' moved an energy of adsorption by up to 0.04 eV (2.2%), a wider cell (where the site was the same) by 0.02 eV (1.0%), and more held layers by 0.08 eV (4.1%), where the percentages are of those energies' mean size.", "method": "Plane-wave PAW DFT. rev-vdW-DF2 made the structures and vibrations, from starts that learned potentials proposed, and r²SCAN+rVV10, optB88-vdW and RPBE are single points on those structures. optB88-vdW is close kin to rev-vdW-DF2, so their agreement shows little, and RPBE has no dispersion, so it binds large fragments too weakly. A star marks what is adsorbed. Each fragment is alone in its cell on a clean face, where a film that grows is crowded and rough. Energies are electronic, with no zero-point energy unless they say so. The slab is Al56Ir56, with its lowest 56 atoms held, in a cell of 1.79 nm² by 30 Å, with a dipole correction. Its k-mesh is 2×2 shifted for structures and 2×2 shifted for energies, which are extrapolated from a Gaussian smearing of 0.2 eV. Each energy had a search for lower electronic states. rev-vdW-DF2's also tested for a magnet, and the other methods have spin only where it found one. Free molecules and solids were relaxed in rev-vdW-DF2 too, in cells and meshes of their own, and each method has one cutoff for them and the slab. Atoms count as bonded within 1.22 times the sum of their covalent radii plus 0.1 Å, and hollows of different stacking aren't told apart. Wavenumbers are with the slab held still, so by the reduced mass the stretch of a bond to one of its atoms is too low, by up to about half where that atom is much the lighter.", "search": "The learned potential PET-MAD relaxed 112 starts, which were made by bringing the free molecule down onto the face, so a form that lies behind a barrier isn't among them. It then tried 96 changes to the lowest. Another learned potential relaxed 144 more starts. DFT relaxed 6 of the proposed structures. Its state came from none of those searches' starts, but from a second search or a saddle's descent. Its metal stayed off the slab. ", "known_errors": ["Against 9 binding energies of H, O and small molecules on Ru, Rh and Ir, derived from measurements, the mean absolute error was 0.33 eV (29% of the mean size) in rev-vdW-DF2, 0.49 (43%) in r²SCAN+rVV10, 0.33 (29%) in optB88-vdW and 0.29 (25%) in RPBE. In rev-vdW-DF2, all of them were too strong. RPBE's error is mostly that of NH₃ and two alkanes, which it binds too weakly or not at all. In rev-vdW-DF2, 7 differences between them of over 0.2 eV (0.61 on average) were 25% off, and 100% had the right sign. So rev-vdW-DF2 missed our pass mark (0.2 eV and 25%, with differences under 50% off and 85% right in sign). Trends between faces are barely tested. No measured case had a halogen, a precursor or a large ligand, or was on Mo or a compound.", "In all 26 whole reactions that were checked against tabulated enthalpies (of metal halides, carbonyls and RuO₄), all four methods put the way from the gaseous precursor to the film too far uphill, by a mean 1.6 to 1.9 eV a molecule (47% to 57% of the mean size). Their spread doesn't show this error, and how it's shared among the steps is unknown.", "A random 75 early fragments were searched again, about three times as hard and from another seed. In rev-vdW-DF2 that found a state over 0.1 eV lower (3% of a mean formation energy) in 6 of them, by at most 0.8 eV. The larger ones among them had had about 50 to 65 starts on PET-MAD, where later ones have 112."], "adsorption_energy_eV": {"reaction": "Ir(acac)3(g) → Ir(acac)3*", "rev-vdW-DF2": -1.66, "r²SCAN+rVV10": -2.28, "optB88-vdW": -1.63, "RPBE": 1.93, "range": "4.21 eV, 225% of their mean size (0.65 eV without RPBE)", "signs": "differ, but only by RPBE's"}, "formation_energy_eV": {"reaction": "Ir(solid) + 15 CH4(g) + 6 H2O(g) → Ir(acac)3* + 25.5 H2(g)", "rev-vdW-DF2": 15.62, "r²SCAN+rVV10": 17.04, "optB88-vdW": 15.05, "RPBE": 22.15, "range": "7.10 eV, 41% of their mean size (1.99 eV without RPBE)", "signs": "agree"}, "desorption": {"about": "Whole, by detailed balance with an ideal gas, assuming that every collision sticks with no barrier, on 15 sites a nm². It may react sooner. The adsorbate's atoms vibrate harmonically on a rigid slab, with imaginary modes and those under 50 cm⁻¹ raised to that, which understates the entropy of what is loosely bound.", "°C": [200, 300, 400], "rev-vdW-DF2_zero_point_change_on_adsorbing_eV": -0.04, "free_energy_of_adsorption_at_10_Pa_eV": {"rev-vdW-DF2": [0.19, 0.59, 0.98], "r²SCAN+rVV10": [-0.43, -0.04, 0.36], "optB88-vdW": [0.21, 0.61, 1.01]}, "log10_rate_constant_per_s": {"rev-vdW-DF2": [5.5, 8.7, 10.8], "r²SCAN+rVV10": [-1.1, 3.2, 6.2], "optB88-vdW": [5.8, 8.9, 11.0], "range": [6.9, 5.7, 4.8]}, "unbound_at_this_structure_or_too_weakly_bound_for_a_rate_in": ["RPBE"]}, "in_rev-vdW-DF2": {"bonded": "C to 1 Ir (×5); O to 1 Al (×2); O to 1 Ir", "bonds_to_the_slab_Å": {"C20–Ir(s)": [2.21], "O21–Al(s)": [1.85], "C22–Ir(s)": [2.22], "C24–Ir(s)": [2.27], "O29–Ir(s)": [2.21], "C34–Ir(s)": [2.2], "O35–Al(s)": [1.83], "C36–Ir(s)": [2.29]}, "own_bonds_Å": {"C2–C6": 1.51, "Ir1–O7": 2.02, "C6–O7": 1.29, "C6–C8": 1.4, "C8–C10": 1.41, "C10–C11": 1.5, "Ir1–O15": 2.0, "C10–O15": 1.28, "C16–C20": 1.51, "Ir1–O21": 2.08, "C20–O21": 1.43, "C20–C22": 1.44, "C22–C24": 1.49, "C24–C25": 1.52, "Ir1–O29": 2.01, "C24–O29": 1.37, "C30–C34": 1.52, "Ir1–O35": 2.06, "C34–O35": 1.47, "C34–C36": 1.52, "C36–C38": 1.46, "C38–C39": 1.5, "Ir1–O43": 2.01, "C38–O43": 1.28}, "bader_charge_e": -1.52, "bader_charges_e": {"Ir1": 1.52, "C2": 0.02, "C6": 0.71, "O7": -1.06, "C8": -0.06, "C10": 0.73, "C11": 0.03, "O15": -1.04, "C16": 0.02, "C20": 0.35, "O21": -1.2, "C22": -0.1, "C24": 0.42, "C25": 0.0, "O29": -0.98, "C30": 0.04, "C34": 0.3, "O35": -1.18, "C36": -0.12, "C38": 0.76, "C39": 0.0, "O43": -1.06}, "work_function_eV": {"clean": 5.18, "with_it": 3.83}, "d_band_centre_of_the_bonded_atoms_when_clean_eV": -1.7, "largest_move_of_a_slab_atom_Å": 0.31, "wavenumbers_cm-1": "29 49 53 61 75 80 89 97 102 112 129 137 171 177 184 196 206 212 218 232 237 240 244 246 267 270 272 278 281 295 300 313 332 377 385 405 426 437 450 466 474 486 527 537 552 568 611 617 641 647 654 684 692 712 765 775 779 817 827 893 923 925 932 944 962 991 995 1000 1003 1007 1015 1017 1020 1023 1042 1054 1059 1126 1134 1191 1198 1202 1228 1262 1326 1340 1344 1347 1349 1350 1352 1387 1400 1402 1405 1412 1413 1415 1417 1420 1420 1421 1426 1450 1454 1472 1514 1525 2858 2900 2914 2920 2934 2952 2955 2978 2980 2995 3000 3004 3009 3016 3021 3021 3023 3028 3053 3054 3109", "poses_and_their_eV_above_it_on_the_structures_mesh": [["C to 1 Ir (×5); O to 1 Al (×2); O to 1 Ir", 0.0], ["C to 1 Ir (×2); O to 1 Al", 0.35], ["no bond to the slab", 0.89], ["no bond to the slab", 0.93]], "structure_Å": "Ir1 0.00 0.00 3.07; C2 2.72 -0.26 6.37; H3 2.71 -0.86 7.28; H4 3.62 -0.49 5.79; H5 2.77 0.81 6.64; C6 1.49 -0.50 5.52; O7 1.50 0.17 4.42; C8 0.50 -1.38 5.96; H9 0.68 -1.87 6.92; C10 -0.71 -1.69 5.32; C11 -1.66 -2.68 5.94; H12 -2.66 -2.22 6.05; H13 -1.32 -3.03 6.91; H14 -1.78 -3.54 5.26; O15 -1.13 -1.21 4.20; C16 3.32 1.96 2.78; H17 4.42 1.83 2.78; H18 2.94 1.88 3.81; H19 3.08 2.97 2.42; C20 2.65 0.90 1.94; O21 1.24 1.12 1.84; C22 3.11 -0.46 2.01; H23 4.04 -0.62 2.57; C24 2.22 -1.66 1.98; C25 2.78 -2.87 2.71; H26 3.82 -3.10 2.44; H27 2.16 -3.76 2.54; H28 2.75 -2.62 3.79; O29 0.87 -1.56 2.16; C30 -3.66 0.03 2.99; H31 -3.92 -1.03 2.89; H32 -4.60 0.61 3.00; H33 -3.15 0.17 3.96; C34 -2.78 0.49 1.84; O35 -1.57 -0.33 1.78; C36 -2.35 1.95 1.95; H37 -3.26 2.58 2.01; C38 -1.51 2.43 3.03; C39 -1.58 3.89 3.41; H40 -2.29 4.45 2.79; H41 -0.58 4.34 3.30; H42 -1.86 3.98 4.47; O43 -0.74 1.74 3.78; Ir(s) 3.46 0.32 -0.03; Al(s) 0.93 1.36 0.03; Ir(s) 1.17 -1.60 -0.03; Ir(s) -3.79 0.41 -0.11; Al(s) -1.38 -0.62 -0.02; Ir(s) -1.49 2.19 -0.15"}, "run_times": ["a search for a fragment's poses with the learned potential PET-MAD (155 atoms): 2,780 s on 16 vCPUs (Intel Xeon).", "relaxations with a learned potential, and not DFT (155 atoms): 61 s on one shared H100.", "rev-vdW-DF2 relaxation of a slab, 7 runs (112 to 155 atoms): 81 to 1,580 s each on 16 vCPUs (AMD EPYC, AMD EPYC 9755, Intel Xeon).", "rev-vdW-DF2 single point on a slab, with a search for lower electronic states, 3 runs (112 to 155 atoms): 54 to 860 s each on 16 vCPUs (AMD EPYC, AMD EPYC 9755, Intel Xeon).", "r²SCAN+rVV10 single point on a slab, with a search for lower electronic states, 2 runs (112 to 155 atoms): 160 to 622 s each on 16 vCPUs (AMD EPYC, AMD EPYC 9755).", "optB88-vdW single point on a slab, with a search for lower electronic states, 2 runs (112 to 155 atoms): 191 to 306 s each on 16 vCPUs (AMD EPYC 9755, Intel Xeon).", "RPBE single point on a slab, with a search for lower electronic states, 2 runs (112 to 155 atoms): 40 to 126 s each on 16 vCPUs (AMD EPYC, AMD EPYC 9755).", "rev-vdW-DF2 force constants of an adsorbate by finite differences in the DFT code, 8 runs (155 atoms): 1,880 to 3,924 s each on 16 vCPUs (AMD EPYC 9755, Intel Xeon 6975P-C)."]}